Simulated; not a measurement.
{"material": "amorphous SiO₂/largely crystalline HfO₂ with an oxide layer of 50% Sn and 50% Zr", "family": "dipole layers between amorphous silica and largely crystalline hafnia", "design": {"dopant": "Zr", "codopant": "Sn", "share": 50}, "added_cations_1e14_per_cm2": {"Sn": 3.63, "Zr": 3.63}, "method": "Learned potentials made this structure. NEP89 quenched the two films, and PET-MAD relaxed them, and then, with every mass set to 25 u, melted the middle of the stack at 5000 K, held it at 3200 K for 4.5 ps, cooled it to 1400 K in 9 ps and then to 100 K, and relaxed it. r²SCAN in our DFT code at 500 eV (PAW, Γ point, dipole correction) then relaxed it for up to 12 steps, towards 0.12 eV/Å. Atoms tagged 0 stayed where the potentials put them, and those tagged 2 moved as one body. The undoped stacks' and crystalline oxides' values were calculated beforehand in our DFT code, with the same PAW files. A threshold shift is the vacuum step of a blank, which is the same stack with a layer of HfO₂, less this stack's.", "check_against_measurements": {"summary": "This method missed its check against measured shifts twice. At first, against the stack with no layer, only three of La, Al, Y, Mg and Sc had the right sign, where four were asked. The blank was brought in after that, and Ti, Ta, Sr and three lanthanides were tried, the last with Y standing in for them in the melt. Differences between layers were then 0.32 V off (root mean square), where 0.25 was allowed and predicting no change gives 0.44. Against the blank, ten of the 11 shifts were too negative, and two of the three measured as positive weren't reproduced. The most negative shift was about twice the largest reported for it, and for the four new elements with negative measured shifts, differences were no better than predicting none. So the check supports a large change's direction, and not its size. Most measured doses are unknown, and two values are inferred from abstracts. The other elements, and the gap, thickness and energy, are unchecked.", "properties": {"threshold shift": {"bar": "missed, with differences between layers 0.32 V off, where 0.25 was allowed and predicting no change gives 0.44, and two of three measured positive shifts not reproduced", "least_change_taken_as_resolved": "0.75 V"}}}, "limits": "There is no silicon channel, gate metal or fixed charge, and the layer was put at the interface by hand. The potentials have no explicit long-range electrostatics. PET-MAD's energies favour large dipoles more than r²SCAN's do, so it probably exaggerates differences between layers. The slab's free faces can set its gap. The melt's height is fixed by an assumed volume for each oxide, which the added thickness mostly repeats.", "zero_of_the_shifts": "The blank only adds HfO₂ to HfO₂, which should shift nothing, yet its vacuum step lies 0.26 ± 0.05 V from that of the stack with no layer, for an unknown cause. So the zero of these shifts is unsure by about that much, and those from the blank were mostly more negative than the measured ones. This layer's mean shift is negative from the blank and positive from the stack with no layer, so the calculation doesn't show which way it moves a threshold.", "cells": 121, "threshold_shift_V": {"mean": -0.092, "standard_error": 0.066}, "added_thickness_angstrom": {"mean": 2.719, "standard_error": 0.022}, "slab_gap_r2SCAN_plus_HSE06_opening_eV": {"mean": 4.071, "standard_error": 0.072}, "energy_per_cation_from_crystalline_oxide_eV": {"mean": 0.605, "standard_error": 0.03}, "single_cells_shifts_V": [0.56, -0.4, 0.03, -0.65, -0.24, -0.39, -0.12, -0.21, -0.57, -1.03, -1.2, -0.27, -0.22, -0.2, -0.34, -1.28, -0.14, 0.93, 1.23, -0.84, -0.42, 1.3, -0.66, 0.3, 1.43, -1.82, -0.22, -0.39, -0.11, 0.58, -0.72, 1.07, 0.23, 0.53, -1.06, 1.28, -1.36, 0.07, -1.28, 0.03, -0.21, -0.73, 0.26, 0.31, 0.43, 0.51, 0.89, 0.18, 0.46, -1.05, 0.65, 0.77, 0.38, -0.84, -0.19, 0.24, 0.23, 0.47, 0.75, -0.31, -0.65, -0.5, 0.15, -0.33, -0.12, 0.46, 0.81, -0.08, -1.06, -0.43, 0.26, -0.19, -0.31, -0.02, -0.46, -0.94, -0.03, -1.45, 0.81, 0.45, -0.63, 0.17, 0.4, -0.73, 1.01, -0.4, -0.73, -0.07, 0.19, -0.04, -2.14, -0.63, 0.69, -1.54, -1.35, -0.31, -0.09, -0.6, 0.52, -0.11, -0.65, 1.03, -1.59, -0.27, -0.34, 0.15, 0.68, 0.96, 0.33, -0.5, 0.06, -0.15, -0.14, -0.11, -0.21, 1.62, -0.05, -0.7, 0.07, 1.06, 0.99], "report": "Means over 121 cells, each ± its standard error. Learned potentials melted, quenched and relaxed them, and r²SCAN relaxed their middles further.\nLeft out: 6 because the gap was under 0.2 eV; 1 because an atom of the melt reached an outer face.\nThreshold shift from the blank: −0.09 ± 0.07 V. Single cells scatter by 0.72 V, with quartiles of −0.50, −0.12 and +0.40 V.\nThat is a dipole of −0.03 ± 0.02 D for each added cation, counted positive where the hafnia's side is positive.\nFrom the stack with no layer, the shift would be +0.19 ± 0.07 V. The check against measurements didn't settle which zero is better. The two zeros give opposite signs here.\nFormal ionic charges on the same atoms, with no electronic screening, would give −0.85 ± 0.42 V from the blank.\nIn 4 of the cells, HSE06 at fixed atoms moves the shift by −0.02 ± 0.01 V. That isn't included.\nNo measured shift was compared for Sn.\nNo measured shift was compared for Zr.\nSn: effective coordination number 4.8, with Sn–O bonds of 2.02 Å. Of its oxygens, 33% also bind Si and 54% Hf. Its depths have a standard deviation of 2.1 Å.\nZr: effective coordination number 5.1, with Zr–O bonds of 2.07 Å. Of its oxygens, 32% also bind Si and 58% Hf. Its depths have a standard deviation of 1.8 Å.\nAgainst the stack with no layer, Si–O–Si bridges change by −2.1 ± 0.2 a cell, and oxygens on just one Si by +4.4 ± 0.4. Against the blank, whose HfO₂ itself opens about two bridges, they change by −0.1 ± 0.2 and +0.4 ± 0.4.\nCells with an O–O bond: 3.\nThickness added to the stack with no layer: +2.72 ± 0.02 Å. The melt was held 2.72 Å taller, by an assumed 37.5 Å³ for each added cation with its oxygen, so this thickness mostly repeats an input.\nGap of the whole slab: 4.07 ± 0.07 eV, against 5.10 in the blank. It is r²SCAN's mean of 2.96 eV, plus the 1.11 eV that HSE06 adds in 4 of the cells.\nIn r²SCAN the highest filled state lies 95% on O, with 33% in the two unmelted outer layers. In r²SCAN the lowest empty state lies 55% on O, 33% on Sn, 6% on Hf, with 3% in the two unmelted outer layers. A state's shares are as our DFT code divides it among the atoms, and another division would give other shares.\nEnergy to take in a cation from SnO₂ (space group 136, relaxed in r²SCAN in VASP) and ZrO₂ (space group 14, relaxed in r²SCAN in VASP): +0.61 ± 0.03 eV. It includes what the fast quench leaves in the glass.\nr²SCAN's root mean square force on the melted atoms was 0.21 eV/Å before it relaxed them. The largest force left in a cell has a median of 0.10 eV/Å, and is at most 4.77.", "run_times": ["melt and quench of 2 cells with the learned potential PET-MAD, 64 runs (168 atoms): 2,034 to 7,077 s each on 4 vCPUs (AMD EPYC, Intel Xeon).", "r²SCAN relaxation in our DFT code, 127 runs (168 atoms): 129 to 1,223 s each on 16 vCPUs (AMD EPYC, Intel Xeon).", "HSE06 single point in our DFT code, 4 runs (168 atoms): 592 to 696 s each on 16 vCPUs (AMD EPYC, Intel Xeon)."]}